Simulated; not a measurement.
{"subject": "A step of wet etching: the Si–Si bond of SiH(SiH₃)₂–SiH₃, attacked in water by HF₂⁻, with 3 further water molecules", "context": "The cluster is a free molecule that stands for one site of silicon, with no lattice to hold it. The etchant is met in buffered and dilute HF. Clusters and etchants are crossed systematically, so this needn't be a workable etch, and one step's rate isn't a film's etch rate.", "cluster_smiles": "[SiH3][SiH:1]([SiH3])[SiH3:2]", "etchant_smiles": "[F-:3].F", "numbered_atoms": "1 is the centre, 2 leaves it, and 3 or an atom like it attacks. Protons on N, O, S and halogens are free to move, so the names are of the starting forms.", "total_charge": -1, "method": {"search": "A learned potential (OrbMol-v2), with a correction for the solvent that we fitted to DFT, searched at random for the complexes, intermediates and saddles, with protons passing directly or by way of the other molecules. It kept only paths on which the named etchant breaks the named bond, though a water may bind the centre too, and which leave the cluster's other bonds whole. So an attack by another of the molecules, on another bond or on a capping group may be faster. Most of that search ran on a quicker network that we taught to copy the potential, which then refined the lowest. All structures are closed shells, so no path by way of radicals, or of the solid's own electrons and holes, was searched.", "structures_and_vibrations": "B3LYP-D4 in PySCF, in a C-PCM continuum of water with SMD's radii (but at least 2 Å for metals), then converged the lowest candidates, followed each saddle downhill to both its ends by relaxations in short steps, and gave the vibrations, by differences of its forces. Its basis is def2-SVP on H to F, and def2-TZVP on heavier atoms without the main groups' f functions, with diffuse functions on N, chalcogens and halogens. Every structure, vibration and energy here is from DFT or beyond. ", "energies": "Final energies are single points by PySCF, in the def2-TZVPD basis with density fitting, in SMD's continuum of water at 25 °C, with SMD18's radii for Br and I and at least 2 Å for each metal. Elements past Kr have def2's scalar-relativistic core potentials, and there is no other relativity, no spin–orbit coupling and no counterpoise correction. The second continuum is C-PCM, with 1.2 times the van der Waals radii (1.32 Å for H, and at least 2.4 Å for metals) and no surface tensions. The values in a vacuum are on the same structures. There most ions with two or more negative charges don't bind their last electrons, which only the basis holds in. CCSD(T) is a composite estimate of its basis limit in a vacuum, with ωB97M-V's solvation energy added: Hartree–Fock in quadruple zeta, MP2's correlation extrapolated from triple and quadruple zeta (both by PySCF), and Psi4's DLPNO-CCSD(T) less its local MP2 in triple zeta, with its normal cut-offs, but for a tight one on pairs and looser ones on triples. The bases are jun-cc-pV(n+d)Z for H, B to F and Al to Cl, cc-pwCVnZ for the d block, and aug-cc-pwCVnZ less its highest diffuse shell for the heavier p block, with core potentials from Cu on. The d block's outer cores and the heavier p block's d shells are correlated, and other cores are frozen. On 14 small reactions of ours, the local approximation was 0.014 eV (0.6% of their mean size) from canonical CCSD(T) on average, and at most 0.04 eV (3%), and bound every complex a little too weakly.", "charges_and_bond_orders": "Charges, Wiberg's bond orders (both in intrinsic atomic orbitals) and frontier levels are ωB97M-V's in SMD. Atoms are numbered by their lines in that point's own structure, and angles are in degrees.", "free_energies": "A free energy adds to each method's energy the zero-point and thermal terms of a rigid rotor and harmonic oscillator, with Grimme's free-rotor entropy for soft modes, at 1 mol/L. Each state is the lowest arrangement that was found for it, with no symmetry number or entropy of conformers, so values are for one bond. Changes of conformer and of hydrogen bonds, the moves of protons away from an intermediate's centre or within the reactants' and products' complexes, and a metal's uptake of water are all taken to be fast.", "barriers_and_rates": "The barrier is the largest rise in free energy along the path, from the separate reactants, their complex, or any intermediate that is reached before that rise's top. B3LYP-D4, with estimated thermal terms, judges which minima off the path are so reached. But where such a minimum seemed deep enough to raise the barrier, and its way in lay within about 30 kJ/mol of that top, ωB97M-V at 25 °C settles it for all methods. Every method's barrier is along the path that is lowest by ωB97M-V, which needn't be its own lowest. Rates are Eyring's, with no tunnelling or recrossing. The continuum is that of pure water at 25 °C at every temperature, which is a rough stand-in for a hot or concentrated bath, and its own entropy is counted in the energy. Bringing molecules together costs a gas's entropy here, so a barrier from the separate reactants probably grows too fast with temperature, by roughly 15 kJ/mol in 100 K, and these rates give no reliable activation energy."}, "known_errors": "These calculations missed their check against measurements, in every method. On 31 measured rates of molecules in water, ωB97M-V's barriers are 13 kJ/mol (17%) off on average, which is over a hundredfold in rate. It orders 49 of 53 clearly different pairs of molecules' rates rightly, but its differences are about as far off as the measured ones are large. Against 19 etch rates of Si, Ge and their compounds, each taken as one site's barrier, it's 27 kJ/mol (30%) off, and orders only 16 of 21 clear pairs rightly, so it doesn't predict selectivities. Its 22 activation energies are 30 kJ/mol (51%) too low on average. No molecule tested an oxidation, fluoride's attack on Si, or any bond of Si or Ge but Si–O, and nothing tested HfO₂, ZrO₂, a low-k film or any III–V compound but AlN. For Si–Si and Si–H bonds, ωB97M-V's barriers are 4 kJ/mol (5%) off on average against five etch rates of silicon, in baths with no oxidant. In our own tests, three new searches in place of the one, with an earlier and less thorough way of following them up, moved 102 barriers by 4 kJ/mol (6%) on average, 13 of them by over 10, and by at most 26. Converging and vibrating the structures again in a triple-zeta basis on every atom moved 21 smaller cases' barriers by 1.2 kJ/mol (1.4%) on average, and by at most 4. The forces leave out the grid's response. Adding it, on a finer grid, moved 34 structures' free energies by 0.3 kJ/mol on average (0.4% of a typical barrier), and by at most 3.", "separate_reactants": {"about": "The zero of every level is the cluster alone at 1 mol/L, and the etchant together with its waters at 1 mol/L, each in the continuum. The etchant's waters are arranged as in a further search, for forms with fewer hydrogen bonds, whose softer vibrations lower the free energy. ", "cluster": {"centre": "Si2", "centre's_charge": -0.0, "centre's_neighbours": [{"atoms": "Si2–Si4", "group": "SiH₃, which leaves", "length_ang": 2.346, "bond_order": 1.0, "charge": 0.41}, {"atoms": "Si2–Si1", "group": "SiH₃", "length_ang": 2.346, "bond_order": 1.0, "charge": 0.41, "angle_from_the_leaving_atom": 110}, {"atoms": "Si2–Si3", "group": "SiH₃", "length_ang": 2.346, "bond_order": 1.0, "charge": 0.41, "angle_from_the_leaving_atom": 110}, {"atoms": "Si2–H8", "group": "H", "length_ang": 1.491, "bond_order": 0.96, "charge": -0.09, "angle_from_the_leaving_atom": 109}], "highest_filled_eV": -9.767, "lowest_empty_eV": 1.078}, "etchant_with_its_waters": {"molecules": "HF₂⁻ + 3 H₂O", "highest_filled_eV": -11.33, "imaginary_modes_counted_as_real_per_cm": ["52i"]}}, "mechanism": "associative: the centre takes a new group, and the bond breaks afterwards", "lowest_path_found": [{"point": "the reactants' complex", "molecules": "Si₄H₁₀ + HF₂⁻ + 3 H₂O", "free_energy_at_25_C_kJ_per_mol": {"ωB97M-V": 40.8, "PBE0-D3(BJ)": 39.0, "r²SCAN-D4": 36.9, "LC-ωPBE-D3(BJ)": 41.2, "CCSD(T)": 46.7, "ωB97M-V in C-PCM": 41.2}, "energy_without_thermal_terms_by_ωB97M-V_kJ_per_mol": -23.5, "centre": "Si2", "centre's_charge": -0.0, "centre's_neighbours": [{"atoms": "Si2–Si4", "group": "SiH₃, which leaves", "length_ang": 2.345, "bond_order": 1.0, "charge": 0.41}, {"atoms": "Si2–Si1", "group": "SiH₃", "length_ang": 2.345, "bond_order": 1.0, "charge": 0.4, "angle_from_the_leaving_atom": 109}, {"atoms": "Si2–Si3", "group": "SiH₃", "length_ang": 2.345, "bond_order": 1.0, "charge": 0.41, "angle_from_the_leaving_atom": 109}, {"atoms": "Si2–H13", "group": "H", "length_ang": 1.485, "bond_order": 0.96, "charge": -0.09, "angle_from_the_leaving_atom": 110}]}, {"point": "saddle 1", "what": "Between the two ends of its descents, Si2–F5 forms, H20 moves from O9 to F6 and H25 moves from F5 to O9.", "unstable_mode_per_cm": "134i", "that_mode_mostly_changes": ["Si2–F5", "O9–H20", "F6–H20", "F5–H25"], "free_energy_at_25_C_kJ_per_mol": {"ωB97M-V": 81.6, "PBE0-D3(BJ)": 82.4, "r²SCAN-D4": 74.5, "LC-ωPBE-D3(BJ)": 89.7, "CCSD(T)": 99.0, "ωB97M-V in C-PCM": 77.2}, "energy_without_thermal_terms_by_ωB97M-V_kJ_per_mol": 14.0, "centre": "Si2", "centre's_charge": 0.26, "centre's_neighbours": [{"atoms": "Si2–Si4", "group": "SiH₃, which leaves", "length_ang": 2.433, "bond_order": 0.86, "charge": 0.23}, {"atoms": "Si2–Si1", "group": "SiH₃", "length_ang": 2.339, "bond_order": 0.98, "charge": 0.37, "angle_from_the_leaving_atom": 94}, {"atoms": "Si2–Si3", "group": "SiH₃", "length_ang": 2.339, "bond_order": 0.98, "charge": 0.37, "angle_from_the_leaving_atom": 94}, {"atoms": "Si2–F5", "group": "F", "length_ang": 2.09, "bond_order": 0.18, "charge": -0.7, "hydrogen_bonds_accepted": 1, "angle_from_the_leaving_atom": 175}, {"atoms": "Si2–H13", "group": "H", "length_ang": 1.488, "bond_order": 0.92, "charge": -0.13, "angle_from_the_leaving_atom": 94}], "other_changing_bonds": [{"atoms": "F5–H25", "length_ang": 1.479, "bond_order": 0.17}, {"atoms": "F6–H20", "length_ang": 1.143, "bond_order": 0.41}, {"atoms": "O9–H20", "length_ang": 1.208, "bond_order": 0.42}, {"atoms": "O9–H25", "length_ang": 1.021, "bond_order": 0.67}]}, {"point": "intermediate 1", "what": "an adduct", "molecules": "Si₄H₁₀F⁻ + HF + 3 H₂O", "free_energy_at_25_C_kJ_per_mol": {"ωB97M-V": 76.3, "PBE0-D3(BJ)": 78.0, "r²SCAN-D4": 71.2, "LC-ωPBE-D3(BJ)": 87.3, "CCSD(T)": 92.1, "ωB97M-V in C-PCM": 71.5}, "energy_without_thermal_terms_by_ωB97M-V_kJ_per_mol": 7.6, "centre": "Si2", "centre's_charge": 0.33, "centre's_neighbours": [{"atoms": "Si2–Si4", "group": "SiH₃, which leaves", "length_ang": 2.471, "bond_order": 0.81, "charge": 0.19}, {"atoms": "Si2–Si1", "group": "SiH₃", "length_ang": 2.341, "bond_order": 0.97, "charge": 0.35, "angle_from_the_leaving_atom": 91}, {"atoms": "Si2–Si3", "group": "SiH₃", "length_ang": 2.342, "bond_order": 0.97, "charge": 0.35, "angle_from_the_leaving_atom": 91}, {"atoms": "Si2–F5", "group": "F", "length_ang": 1.938, "bond_order": 0.24, "charge": -0.68, "hydrogen_bonds_accepted": 1, "angle_from_the_leaving_atom": 175}, {"atoms": "Si2–H13", "group": "H", "length_ang": 1.492, "bond_order": 0.91, "charge": -0.14, "angle_from_the_leaving_atom": 90}]}, {"point": "saddle 2", "what": "Between the two ends of its descents, Si2–Si4 breaks and H20 moves from F6 to Si4.", "unstable_mode_per_cm": "169i", "that_mode_mostly_changes": ["Si4–H20", "F6–H20"], "free_energy_at_25_C_kJ_per_mol": {"ωB97M-V": 118.3, "PBE0-D3(BJ)": 127.9, "r²SCAN-D4": 119.4, "LC-ωPBE-D3(BJ)": 137.2, "CCSD(T)": 135.3, "ωB97M-V in C-PCM": 118.2}, "energy_without_thermal_terms_by_ωB97M-V_kJ_per_mol": 63.4, "centre": "Si2", "centre's_charge": 0.65, "centre's_neighbours": [{"atoms": "Si2–Si4", "group": "SiH₃, which leaves", "length_ang": 3.415, "bond_order": 0.12, "charge": -0.08}, {"atoms": "Si2–Si1", "group": "SiH₃", "length_ang": 2.354, "bond_order": 0.98, "charge": 0.36, "angle_from_the_leaving_atom": 78}, {"atoms": "Si2–Si3", "group": "SiH₃", "length_ang": 2.358, "bond_order": 0.97, "charge": 0.38, "angle_from_the_leaving_atom": 76}, {"atoms": "Si2–F5", "group": "F", "length_ang": 1.684, "bond_order": 0.53, "charge": -0.6, "hydrogen_bonds_accepted": 1, "angle_from_the_leaving_atom": 179}, {"atoms": "Si2–H13", "group": "H", "length_ang": 1.476, "bond_order": 0.93, "charge": -0.13, "angle_from_the_leaving_atom": 79}], "other_changing_bonds": [{"atoms": "Si4–H20", "length_ang": 1.941, "bond_order": 0.41}, {"atoms": "F6–H20", "length_ang": 1.087, "bond_order": 0.46}], "other_imaginary_modes_counted_as_real_per_cm": ["18i"]}, {"point": "the products' complex", "molecules": "Si₃H₇F₂⁻ + SiH₄ + 3 H₂O", "free_energy_at_25_C_kJ_per_mol": {"ωB97M-V": -44.1, "PBE0-D3(BJ)": -10.2, "r²SCAN-D4": -26.9, "LC-ωPBE-D3(BJ)": -21.8, "CCSD(T)": -26.3, "ωB97M-V in C-PCM": -41.5}, "energy_without_thermal_terms_by_ωB97M-V_kJ_per_mol": -108.4, "centre": "Si2", "centre's_charge": 0.79, "centre's_neighbours": [{"atoms": "Si2–Si4", "group": "SiH₄, which leaves", "length_ang": 4.618, "bond_order": 0, "charge": 0.57}, {"atoms": "Si2–Si1", "group": "SiH₃", "length_ang": 2.354, "bond_order": 0.96, "charge": 0.33}, {"atoms": "Si2–Si3", "group": "SiH₃", "length_ang": 2.351, "bond_order": 0.96, "charge": 0.34}, {"atoms": "Si2–F5", "group": "F", "length_ang": 1.749, "bond_order": 0.44, "charge": -0.68, "hydrogen_bonds_accepted": 0}, {"atoms": "Si2–F6", "group": "F", "length_ang": 1.926, "bond_order": 0.31, "charge": -0.64, "hydrogen_bonds_accepted": 2}, {"atoms": "Si2–H13", "group": "H", "length_ang": 1.487, "bond_order": 0.91, "charge": -0.17}]}], "barrier": {"at_25_C_kJ_per_mol": {"ωB97M-V": 118.3, "PBE0-D3(BJ)": 127.9, "r²SCAN-D4": 119.4, "LC-ωPBE-D3(BJ)": 137.2, "CCSD(T)": 135.3, "ωB97M-V in C-PCM": 118.2}, "range_over_the_methods_kJ_per_mol": 19.0, "that_range_as_percent_of_ωB97M-V's_barrier": 16, "by_ωB97M-V_it_runs": "from the separate reactants to saddle 2", "its_parts_by_ωB97M-V_kJ_per_mol": {"energy_in_a_vacuum": 20.7, "the_continuum": 42.6, "zero_point_energy": -1.6, "thermal_enthalpy": -1.1, "minus_T_times_entropy": 57.5}, "the_same_rise_by_the_structures'_B3LYP-D4_kJ_per_mol": 139.9}, "rates": [{"celsius": 25, "barrier_by_ωB97M-V_kJ_per_mol": 118.3, "log10_of_the_rate_per_second_with_1_mol_per_L_of_etchant": {"ωB97M-V": -7.9, "PBE0-D3(BJ)": -9.6, "r²SCAN-D4": -8.1, "LC-ωPBE-D3(BJ)": -11.2, "CCSD(T)": -10.9, "ωB97M-V in C-PCM": -7.9}, "log10_of_the_dilute_rate_constant_from_the_separate_reactants_by_ωB97M-V_L_per_mol_s": -7.9}, {"celsius": 80, "barrier_by_ωB97M-V_kJ_per_mol": 128.3, "log10_of_the_rate_per_second_with_1_mol_per_L_of_etchant": {"ωB97M-V": -6.1, "PBE0-D3(BJ)": -7.5, "r²SCAN-D4": -6.3, "LC-ωPBE-D3(BJ)": -8.9, "CCSD(T)": -8.6, "ωB97M-V in C-PCM": -6.1}}], "net_reaction": {"about": "That bond's reaction with the neutral reagent, between separate molecules in the continuum with no explicit water, each at 1 mol/L but for water, which is pure. Against eight measured equilibria, ωB97M-V's net reactions are 28 kJ/mol (109%) too favourable for the four in which HF replaces a borate's OH, and 6 (47%) off on average for the rest. Against the NBS tables (Wagman et al., J. Phys. Chem. Ref. Data 11, Suppl. 2, 1982), ωB97M-V in SMD hydrates a lone HF 14 kJ/mol (43%) too weakly, and a water 4 kJ/mol (16%) too strongly, which by itself makes the side with HF too high.", "smiles": "F + [SiH3][SiH]([SiH3])[SiH3] >> F[SiH]([SiH3])[SiH3] + [SiH4]", "free_energy_at_25_C_kJ_per_mol": {"ωB97M-V": -92.4, "PBE0-D3(BJ)": -68.5, "r²SCAN-D4": -85.0, "LC-ωPBE-D3(BJ)": -76.4, "CCSD(T)": -84.6, "ωB97M-V in C-PCM": -93.7}, "energy_without_thermal_terms_by_ωB97M-V_kJ_per_mol": -83.6}, "other_saddles_or_held_points": {"about": "These are the structures' own B3LYP-D4 energies, with no thermal terms, above the reactants' complex. None is on the paths above.", "list": [{"between": ["intermediate 1", "an intermediate with the bond broken and a new group on the centre"], "is_a_saddle": true, "energy_kJ_per_mol": 102.4, "changing_bonds_ang": ["Si–Si 2.80"]}, {"between": ["the products' complex", "an intermediate with the bond broken and a new group on the centre"], "is_a_saddle": true, "energy_kJ_per_mol": 108.3, "changing_bonds_ang": ["Si–H 1.99", "F–H 1.16", "O–H 1.19", "O–H 1.12"]}, {"between": ["the reactants' complex", "an intermediate with the bond broken and a new group on the centre"], "is_a_saddle": false, "energy_kJ_per_mol": 110.1, "changing_bonds_ang": ["Si–Si 3.82"]}]}, "starts_in_the_search": 8168, "series": ["Si–SiH₃, with H or SiH₃ on the centre, in which what changes is the number of SiH₃ groups on the centre", "SiH–SiH₃, with SiH₃ or GeH₃ on the centre, in which what changes is the number of GeH₃ groups on the centre", "MH with three M′H₃ groups, one of which leaves, in which what changes is the elements M and M′", "SiH–SiH₃, with SiH₃ or OSiH₃ on the centre, in which what changes is the number of OSiH₃ groups on the centre", "SiH(SiH₃)₂–SiH₃ with each etchant"], "structures_ang": {"the separate cluster": ["Si -0.854 -2.035 -0.219", "Si -0.554 0.232 0.304", "Si -0.176 1.452 -1.663", "Si 1.281 0.477 1.745", "H 0.366 -2.557 -0.890", "H -1.093 -2.835 1.012", "H -2.010 -2.222 -1.136", "H -1.780 0.748 0.977", "H 1.048 0.942 -2.337", "H 0.017 2.896 -1.365", "H -1.322 1.314 -2.602", "H 1.491 1.907 2.096", "H 1.077 -0.292 3.001", "H 2.510 -0.028 1.078"], "the reactants' complex": ["Si -1.563 -1.260 -1.832", "Si -1.035 0.587 -0.487", "Si -3.010 1.727 0.061", "Si 0.387 2.025 -1.676", "F 1.283 0.282 3.253", "F 0.015 -1.617 3.188", "O 2.315 -1.477 -0.544", "O 0.446 -3.018 0.878", "O 2.678 0.719 1.051", "H -2.324 -0.789 -3.021", "H -0.337 -1.950 -2.311", "H -2.407 -2.240 -1.099", "H -0.367 0.137 0.760", "H -2.723 2.920 0.903", "H -3.686 2.184 -1.182", "H -3.947 0.844 0.805", "H -0.338 2.562 -2.859", "H 0.821 3.171 -0.835", "H 1.594 1.304 -2.160", "H 0.631 -0.685 3.220", "H 1.977 -1.157 -1.393", "H 2.456 -0.663 0.001", "H 0.282 -2.505 1.698", "H 1.078 -2.469 0.362", "H 3.603 0.802 1.328", "H 2.171 0.567 1.889"], "saddle 1": ["Si 0.333 -0.533 1.762", "Si 1.228 -1.629 -0.100", "Si 1.586 -0.425 -2.074", "Si 3.526 -1.376 0.659", "F -0.716 -2.011 -0.765", "F -3.891 0.149 0.458", "O -0.892 2.143 -0.607", "O -2.713 2.364 1.440", "O -2.254 -0.092 -1.210", "H -1.146 -0.385 1.793", "H 0.926 0.830 1.863", "H 0.727 -1.260 3.004", "H 1.293 -3.115 -0.120", "H 0.374 -0.079 -2.864", "H 2.295 0.848 -1.760", "H 2.489 -1.201 -2.973", "H 3.823 -2.128 1.922", "H 4.539 -1.885 -0.324", "H 3.959 0.030 0.946", "H -3.102 -0.006 -0.354", "H -1.506 2.370 0.136", "H -0.983 2.864 -1.247", "H -3.329 3.109 1.386", "H -3.234 1.576 1.153", "H -1.637 -0.884 -1.026", "H -1.695 0.726 -1.096"], "intermediate 1": ["Si 0.337 -0.548 1.753", "Si 1.154 -1.665 -0.136", "Si 1.611 -0.413 -2.062", "Si 3.479 -1.381 0.651", "F -0.642 -2.041 -0.758", "F -3.898 0.133 0.489", "O -0.916 2.149 -0.656", "O -2.674 2.391 1.449", "O -2.279 -0.109 -1.222", "H -1.142 -0.401 1.851", "H 0.923 0.821 1.809", "H 0.782 -1.248 2.993", "H 1.327 -3.146 -0.131", "H 0.448 -0.101 -2.941", "H 2.235 0.886 -1.682", "H 2.610 -1.126 -2.911", "H 3.776 -2.128 1.921", "H 4.508 -1.905 -0.311", "H 3.947 0.016 0.941", "H -3.168 -0.015 -0.289", "H -1.509 2.380 0.101", "H -1.026 2.865 -1.299", "H -3.288 3.141 1.411", "H -3.211 1.609 1.194", "H -1.659 -0.875 -1.044", "H -1.724 0.712 -1.122"], "saddle 2": ["Si 0.227 -0.429 -1.698", "Si -0.996 0.761 -0.075", "Si -1.562 2.976 -0.654", "Si 2.002 2.398 -0.065", "F -2.491 -0.015 -0.078", "F 1.981 -0.109 1.588", "O 0.580 -2.494 1.593", "O -2.211 -2.324 1.572", "O 1.121 -4.202 -0.484", "H -0.626 -1.553 -2.182", "H 1.503 -0.995 -1.209", "H 0.500 0.459 -2.857", "H -0.588 0.592 1.333", "H -0.669 3.523 -1.704", "H -1.544 3.876 0.527", "H -2.949 2.943 -1.196", "H 3.442 2.720 0.269", "H 2.031 2.512 -1.568", "H 1.333 3.694 0.320", "H 1.813 0.749 0.942", "H -0.392 -2.342 1.612", "H 1.002 -1.611 1.570", "H -2.506 -1.574 1.025", "H -2.575 -2.143 2.452", "H 0.925 -3.544 0.229", "H 0.650 -3.868 -1.262"], "the products' complex": ["Si -1.274 -0.518 -1.533", "Si -1.969 -0.405 0.714", "Si -0.607 -1.133 2.487", "Si 1.768 -2.969 -0.175", "F -2.941 -1.857 0.641", "F -0.933 1.216 0.817", "O -1.301 3.432 -0.755", "O 1.692 1.498 0.332", "O 1.300 3.125 -1.847", "H -1.925 0.556 -2.338", "H 0.194 -0.324 -1.678", "H -1.614 -1.813 -2.187", "H -3.141 0.450 1.036", "H -0.827 -0.289 3.698", "H -0.846 -2.547 2.892", "H 0.840 -1.014 2.152", "H 2.129 -3.720 -1.403", "H 0.292 -2.886 -0.069", "H 2.307 -3.675 1.013", "H 0.744 1.340 0.548", "H -1.257 2.654 -0.161", "H -0.427 3.423 -1.201", "H 2.344 -1.605 -0.245", "H 2.040 0.623 0.101", "H 1.541 2.536 -1.090", "H 1.872 3.902 -1.752"]}, "run_times": ["search by a learned potential (OrbMol-v2) plus a model of solvation (26 atoms): 592 s on 32 vCPUs (AMD EPYC).", "convergence of saddles, with the descents to their ends, by B3LYP-D4 in C-PCM water, in PySCF, 5 runs (26 atoms): 637 to 1,026 s each on 8 vCPUs (AMD EPYC, Intel Xeon).", "relaxation of the lowest candidates by B3LYP-D4 in C-PCM water, in PySCF, 3 runs (26 atoms): 405 to 587 s each on 8 vCPUs (AMD EPYC).", "vibrations by B3LYP-D4 in C-PCM water, in PySCF, 6 runs (14 to 26 atoms): 98 to 798 s each on 16 vCPUs (AMD EPYC).", "search by a learned potential (OrbMol-v2) plus a model of solvation, 3 runs (11 to 14 atoms): 21 to 333 s each on 16 vCPUs (AMD EPYC).", "relaxation of the lowest candidates by B3LYP-D4 in C-PCM water, in PySCF, 5 runs (2 to 14 atoms): 12 to 105 s each on 4 vCPUs (AMD EPYC).", "vibrations by B3LYP-D4 in C-PCM water, in PySCF, 4 runs (2 to 12 atoms): 7 to 189 s each on 4 vCPUs (AMD EPYC).", "search by a learned potential (OrbMol-v2) plus a model of solvation, 2 runs (2 to 5 atoms): 11 to 16 s each on 4 vCPUs (AMD EPYC).", "def2-TZVPD single points in PySCF, in four functionals in SMD water, and in ωB97M-V also in C-PCM and a vacuum, 10 runs (2 to 26 atoms): 11 to 994 s each on 4 vCPUs (AMD EPYC, Intel Xeon)."]}